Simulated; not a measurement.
{"formula": "ScAm3O6", "space_group": "R-3", "property": "Bader charges", "method": {"name": "r²SCAN, with Bader's analysis of the density", "program": "our DFT code", "known_error": "In our tests on over 100 crystals, our DFT code's and VASP's mean charges of an element differed by 0.01 e in the median, and by about 0.3 e at most, in perchlorates, where our DFT code's match a calculation with all the electrons."}, "notes": ["Sites are numbered by element in the order of the structure's list, and are given only where an element's atoms differ by 0.05 e or more.", "A Bader charge is not an oxidation state: in a salt it's usually smaller, and in an alloy it also counts how the atoms share the space.", "Our own script averages the atoms' charges, and gives any maximum of the density on a bond between two like atoms of a non-metal or metalloid to those atoms.", "The values leave out spin–orbit coupling.", "The remaining notes are on the crystal's structure and ground state.", "Nearly all the compounds of Am from which the hull is built are copies of like elements' compounds, so a missing competing phase is likelier than usual.", "A partly filled 5f shell has several states in r²SCAN, and a calculation can end in one that is up to 0.1 eV per atom above the lowest, with another gap and another ranking of the magnetic orders. In our tests against measurement, r²SCAN bound trivalent americium too weakly, by about 0.8 eV for each Am atom, and tetravalent by 0.4. So it can make americium divalent where it really isn't.", "The ground state's moments on americium are the spins alone, without the orbital moments that spin–orbit coupling brings. In trivalent americium, the usual kind, the orbital moment cancels the spin, so americium may really have no moment.", "r²SCAN puts the filled 5f levels of americium too high and the empty ones too low, so the real gap may be much wider than r²SCAN's, as it was by 1.5 to 2 eV in our tests of three dioxides.", "With spin–orbit coupling a gap in r²SCAN is usually too narrow, so it needn't be nearer the real one than the gap without.", "r²SCAN can choose the wrong magnetic order, or give one to a crystal that really has none."], "values": {"mean_charges_e": {"Sc": 2.08, "Am": 2.03, "O": -1.36}, "charges_of_unlike_sites_e": {"Sc1": 2.05, "Sc2": 2.11}, "mean_basin_volumes_Å3": {"Sc": 8.5, "Am": 18.8, "O": 14.8}}, "structure": {"cell": {"a": 9.789, "c": 11.099}, "sites": [["Sc", "3a", 0, 0, 0], ["Sc", "3b", 0, 0, 0.5], ["Am", "18f", 0.0437, 0.2663, 0.2021], ["O", "18f", 0.0315, 0.1856, 0.8841], ["O", "18f", 0.0364, 0.2073, 0.4054]], "relaxed_in": "r²SCAN", "starting_structure": "a guess, made by putting other elements into another crystal's structure, with its cell estimated from like compounds, by learned potentials and a fit to DFT's volumes"}, "ground_state": {"method": "r²SCAN", "program": "our DFT code", "energy_above_hull_meV_per_atom": 36, "magnetic_order": "ferromagnetic"}, "run_times": {"this_property": ["Our DFT code, r²SCAN single point with Bader charges (20 atoms, 128 k-points, spin-polarised): 62 s on 16 vCPUs (Intel Xeon)."]}}